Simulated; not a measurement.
{"formula": "Ag3GeSe2S2", "space_group": "C2", "property": "optical response and colour of a metal", "method": {"name": "r²SCAN", "program": "dft", "known_error": "In our tests on 21 metals, its reflectance near 633 nm missed the measured one by 4 percentage points in the median, but by 19 to 28 in copper, TiN and AuAl₂, and in an earlier test by 38 in VN."}, "notes": ["The spectrum is that of independent particles, without local fields or spin–orbit coupling. The free electrons' damping isn't calculated, but taken as 0.1 eV. The transitions between bands are smeared by 0.1 eV, and their lifetimes, which would smooth peaks and dips, are left out.", "A reflectance is a flat surface's at normal incidence, and the colour is that of its mirror reflection in daylight. They and ε are means over polarisations. The film is free-standing and has that mean ε, and the sunlight is AM1.5G. The sphere is far smaller than the wavelength, and a value for a range is a mean over photon energy. The dip is the lowest clear local minimum from 390 to 750 nm, and its place is only rough.", "r²SCAN puts the filled d bands of Ag too high, so any transitions from them begin too low, in a true metal by some tenths of an eV.", "The lowest plasmon is taken as the first energy at which ε₁ rises through zero with an ε₂ under 2, or under 5 if that zero is sharp. The strongest peak of energy loss can lie far higher. Over 8 eV ε₁ often grazes zero, so the plasmon can be many eV wide, and another zero could have counted. Its energy hasn't been tested against measurement."], "structure": {"cell": {"a": 12.798, "b": 5.774, "c": 5.809, "beta": 116.85}, "sites": [["Ag", "2a", 0, 0, 0], ["Ag", "4c", 0.2494, 0.0049, 0.7186], ["Ge", "2b", 0, 0.5158, 0.5], ["Se", "4c", 0.1225, 0.2771, 0.8528], ["S", "4c", 0.1118, 0.7356, 0.3826]], "relaxed_in": "r²SCAN", "starting_structure": "a calculated one from the Open Quantum Materials Database"}, "values": {"unscreened_plasma_energy_of_free_electrons_eV": 2.26, "least_unscreened_plasma_energy_over_polarisations_eV": 2.15, "polarisation_of_plasmon_and_onset": "none, as they are those of the mean ε", "lowest_plasmon_eV": 14.89, "interband_onset_eV": null, "reflectance_percent": {"450 nm": 18, "550 nm": 22, "633 nm": 15, "650 nm": 14}, "permittivity_at_633_nm": {"ε1": 5.0, "ε2": 0.9}, "dip_in_reflectance": {"wavelength_nm": 440, "reflectance_percent": 18}, "interband_ε2": {"0.5 eV": 18, "0.75 eV": 10, "1 eV": 5.5, "1.25 eV": 2.6, "1.5 eV": 1.2, "2 eV": 0.94, "3 eV": 2.0, "5 eV": 6.5}, "colour_CIELAB": {"L*": 52, "a*": -9, "b*": 3, "C*": 9}, "sunlight_absorbed_by_an_opaque_piece_percent": 74, "daylight_through_a_10_nm_film_percent": 73, "width_of_hyperbolic_range_eV": 0.0, "absorption_of_a_small_sphere_in_water_um2_per_um3": {"400 to 700 nm": 7.0, "700 to 1350 nm": 15}, "mean_interband_ε2_from_800_to_2500_nm": 6.6}, "ground_state": {"method": "r²SCAN", "program": "dft", "energy_above_hull_meV_per_atom": 41, "magnetic_order": "none"}, "notes_on_the_results": {"notes": ["The free electrons' plasma energy is 2.26 eV (2.3 along b, 2.3 at 22° from c and 2.2 at 49° from a). The mean ε₁ first rises through zero at 1.34 eV, but with an ε₂ of 2.1 that is too damped to count as a plasmon. With such a loss a zero counts only if its width is under a fifth of its energy, and this one's width is 0.35 eV. The lowest zero that is sharp, or has little loss, is the plasmon at 14.89 eV.", "Up to 8 eV, the mean ε₂ of the transitions between bands has local peaks of 3.5 at 2.4 eV and 6.7 at 6.6 eV. It is already over 1 at 0.3 eV, the lowest energy that is looked at, so no onset is given. But it falls under 1 higher up. Counting only energies below 5 eV, it stays there longest from 1.82 eV, and that stretch ends at 2.01 eV. A clear window, in which it stays under 1 just above the plasmon, is looked for only where the plasmon lies under 5 eV.", "At 633 nm, depending on the polarisation, the reflectance runs from 14 to 16%, a contrast of 2 points.", "Between 0.5 and 5 eV, a small sphere of it in water absorbs with its most prominent peak at 1.12 eV, where its cross-section for each volume is 26 μm² per μm³ and ε is −1.3 + 2.5i for the polarisation that absorbs most. The sphere's plasmon needs ε₁ near −3.5 and a small ε₂.", "From 1.21 eV to 1.41 eV, ε₁ is negative for one polarisation and positive for another, and that is the widest of several such stretches. But to count as hyperbolic it has to be larger in size than ε₂ in both, and no such range is 0.05 eV wide. Within that stretch it comes nearest at 1.29 eV, where ε is −1.6 + 3.0i along b and 0.94 + 1.8i at 14° from a."]}, "run_times": {"this_property": ["r²SCAN single point with independent-particle optics (8 atoms, 320 k-points, 54 empty bands): 27 min on 16 vCPUs (AMD EPYC)."]}}